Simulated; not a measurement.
{"formula": "Ba3(VO)2(PO4)4", "space_group": "P-1", "property": "point defect", "of": {"defect": "interstitial Ba"}, "method": {"name": "r²SCAN supercell at one k-point, searched from several starting structures in PBEsol, relaxed in VASP, given its energies by single points in our DFT code, corrected for its size, and set against HSE06's band edges", "program": "VASP 6.6.1 for the supercells' structures, with our DFT code for their energies, our DFT code for the band edges and the permittivity, and pydefect 0.10.1 for the correction", "known_error": "This sort of defect wasn't checked systematically, but donors' levels deeper than 0.1 eV were 0.4 eV from measured ones on average, and anion vacancies' 0.6 eV; formation energies were 0.5 eV off for Schottky and Frenkel pairs, nearly all in halides, and a like calculation of neutral oxygen vacancies was 0.8 eV off. All those tests but the oxygen vacancies' had VASP's energies for the supercells, and not our DFT code's. The cells weren't relaxed again in our DFT code, which would usually change the energies only slightly."}, "notes": ["Charges from +2 to 0 were calculated, in a supercell of 81 atoms whose images lie 10.8 Å apart. There, at one mean-value k-point, away from Γ, VASP relaxed six defect structures with PBEsol, and then, with r²SCAN, the best at each charge that the defect held. A relaxation stops, often at its first step in the second functional, once it is predicted to gain under 4 meV more in the first or 8 meV in the second, and that gain is counted. One that runs out of steps may have up to 50 meV left. The size correction (after Kumagai and Oba) uses a static permittivity of 8.5 to 15.4 by axis.", "Only its likeliest places were calculated, so a lower one may have been missed. Only the nearest neighbours are listed, so longer bonds may be left out. In such a compound of V, HSE06's gap may be too wide as well as too narrow, and the levels' depths err with it. The edges' error also passes into the formation energies of charged states, and of those with a shallow or localised carrier.", "The remaining notes are on the crystal's structure and ground state.", "The gap in r²SCAN is typically 20 to 30% too narrow, by our tests."], "caution": "Some of these results are doubtful; see the notes after them.", "structure": {"cell": {"a": 4.747, "b": 8.826, "c": 9.494, "alpha": 89.07, "beta": 77.82, "gamma": 79.05}, "sites": [["Ba", "1a", 0, 0, 0], ["Ba", "2i", 0.421, 0.7863, 0.412], ["V", "2i", 0.2522, 0.5998, 0.7682], ["P", "2i", 0.1906, 0.6288, 0.1348], ["P", "2i", 0.2879, 0.1492, 0.2873], ["O", "2i", -0.0031, 0.7548, 0.2378], ["O", "2i", 0.0055, 0.2041, 0.2263], ["O", "2i", 0.0543, 0.4826, 0.1317], ["O", "2i", 0.2042, 0.1006, 0.4431], ["O", "2i", 0.2399, 0.5433, 0.6098], ["O", "2i", 0.2689, 0.6865, 0.9831], ["O", "2i", 0.4417, 0.2886, 0.2932], ["O", "2i", 0.4748, 0.575, 0.1959], ["O", "2i", 0.4717, 0.0162, 0.1895]], "relaxed_in": "r²SCAN", "starting_structure": "a guess, made by putting other elements into another crystal's structure, and relaxing or resizing it with learned potentials"}, "values": {"host_band_gap_eV": 3.22, "stable_charges": [2, 1, 0], "further_charges_may_be_stable": true, "transition_levels": [{"charges": "+2/+1", "above_valence_band_eV": null, "below_conduction_band_eV": null}, {"charges": "+1/0", "above_valence_band_eV": null, "below_conduction_band_eV": null}], "formation_energy_with_fermi_level_at_valence_band_top_eV": {"+2": -1.54, "+1": null, "0": null}, "formation_energy_with_fermi_level_in_mid_gap_eV": 1.68, "growth_for_these_energies": {"chemical_potentials_from_elements_at_0_K_eV": {"Ba": -7.28}, "in_equilibrium_with": ["solid Ba₂P₂O₇ from the Materials Project", "solid BaVO₂(PO₄) from the Materials Project", "solid BaV(PO₄)₂ from OQMD"]}, "unpaired_electrons": {"+2": 0, "+1": 1}}, "ground_state": {"method": "r²SCAN", "program": "our DFT code", "energy_above_hull_meV_per_atom": 0, "magnetic_order": "none"}, "notes_on_the_results": {"notes": ["Aligned by the mean electrostatic potential, HSE06's valence-band top lies 0.78 eV below r²SCAN's, and its conduction-band bottom 0.48 eV above r²SCAN's, whose gap is 1.95 eV with the supercell's settings. Unless it is said below, a deep level stays put while those edges move, so its depth changes by that edge's shift.", "The formation energies and levels are from single points in our DFT code with r²SCAN, at the same k-point, on the structures that VASP relaxed: the perfect cell's and the defect's at charges of +2 and +1. The elements' energies are our DFT code's too, as the chemical potentials are. The structures, the spins, the orbitals that decide which states count, the band masses and the relaxation that follows a capture are VASP's. So are r²SCAN's own gap and band edges above.", "The level (+1/0) isn't given: a further electron may well be held like the one before it, but this method can't show how deeply. It isn't known whether the defect can turn negative. It isn't clear whether one of its orbitals shifts with a band edge from r²SCAN to HSE06, which leaves its level (+2/+1) unsettled.", "At a charge of +2, it has 9 O at 2.54 to 3.10 Å and 3 P at 3.02 to 3.10 Å. At a charge of +1, with one unpaired electron and 60% of the atoms' spin on two V, it has 9 O at 2.56 to 3.09 Å and 3 P at 3.01 to 3.11 Å.", "By these energies the crystal can't form from O₂ at 1000 K and 1 bar (−1.10 eV for O), so the growth that needs the least of that gas is taken, whether or not it is the best. From its element at 0 K, whatever else that would form, it costs 7.28 eV less.", "At a charge of +1 the defect can capture a hole from the valence-band top, which frees 2.33 eV. Its luminescence isn't settled, since its level (+2/+1) turns on whether one of its orbitals moves with a band edge, which is in doubt, so these numbers are only for information. The atoms then move, by 1.1 amu^½ Å in mass-weighted distance, and give 0.46 eV to phonons, so the emission peaks at 1.87 eV. Of that relaxation, 0.31 eV is the correction for the cell's size, mostly for the ions' polarisation beyond it. The motion and its forces are only those within the cell. By the forces that set off that motion, the phonons' mean energy is 99 meV, and so the Huang–Rhys factor is 4.7. That makes the band 0.50 eV wide at half its height in the cold, and 0.51 eV at 300 K. The two states' parabolas cross 1.9 eV up, which is the classical barrier to capture without light. Any error in HSE06's gap passes into these energies.", "These numbers aren't settled, and are only for information. With the Fermi level at the valence-band top, the formation energy came out at 0.79 eV at a charge of +1 and 3.80 eV or less at 0. A bound isn't a run's energy, but that of the next charge with a weakly bound carrier added. Counted from the valence-band top, the runs put the level (+2/+1) at 2.33 eV.", "With the Fermi level less than 0.77 eV above the valence-band top its energy is below zero, so it would form until it had pushed the Fermi level back."]}, "run_times": {"this_property": ["Our DFT code, r²SCAN single point (27 atoms, 36 k-points): 8 s on 16 vCPUs (Intel Xeon).", "Our DFT code, HSE06 single point with band energies (27 atoms, 36 k-points, bands at 3 k-points): 7.8 min on 32 vCPUs (Intel Xeon).", "Our DFT code, r²SCAN single point with band energies (27 atoms, 63 k-points, bands at 4 k-points): 11 s on 16 vCPUs (Intel Xeon).", "Our DFT code, r²SCAN DFPT Γ-point phonons, permittivity and Born charges with their ground state (27 atoms, 48 k-points, further k-points of its own for the field's response): 2.3 min on 16 vCPUs (Intel Xeon).", "pydefect, finite-size charge corrections, 8 runs: 2 to 3 s each on 4 vCPUs, summing to 18 s.", "Our DFT code, r²SCAN single point, 3 runs (1 k-point): from 20 s (81 atoms) to 3.4 min (82 atoms, spin-polarised, charged cell) on 4 vCPUs (Intel Xeon), summing to 4.8 min.", "Its runs, timed or not, include those on the perfect crystal, and any on an element, but not those behind its hull of competing phases."]}}